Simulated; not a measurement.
{"formula": "MgAl2O4", "space_group": "Fd-3m", "property": "a structure, formation energy and energy above competing phases from up to four learned potentials", "method": {"name": "a look by learned potentials, starting from the crystal as relaxed in r²SCAN", "program": "UPET 0.3.1; MACE 0.3.16; ASE 3.30", "run_in": "the learned potential PET-MAD", "as_run": ["Learned potentials relaxed the crystal again, with its symmetry kept, so the structure and all values here come from their relaxations and not from DFT's. They give no moments and no gap. This is PET-MAD's structure."], "in_general": "Up to four learned potentials, and not DFT, relax the crystal, its elements and its likeliest competing phases: PET-MAD 1.6 and PET-OMATPES, which learned r²SCAN, and PET-OMat and MACE-MPA-0, which learned PBE. The first that suits it gives the values. None has dispersion or tells magnetic orders apart. For nine in ten dense, nonmagnetic crystals, volume was within 1% of r²SCAN's, and energy above competing phases within 25 meV per atom. ASE relaxes each structure, and our own scripts compare their energies. A gas is taken as a solid, with a fixed correction to r²SCAN's gas in the potentials that learned that functional."}, "notes": ["potential | learned from | space group | volume (Å³ per atom) | formation energy (eV per atom) | height above the lowest mixture (meV per atom) | height above the formula's lowest other listed structure (meV per atom)", "Fixed settings of the potentials' relaxations of a crystal and its competing phases, unless a run says otherwise: BFGS moves the atoms and the cell together, in steps of up to 0.15 Å, until the forces are under 0.003 eV/Å or ten energies in a row lie within 0.04 meV per atom. It stops after 300 steps, or fewer in a cell of over 20 atoms, and has then settled only if its energy moved by under 2 meV per atom in the last fifth of those steps."], "values": {"volume_in_a_learned_potential_at_its_own_relaxed_structure_in_Å³_per_atom": 9.41, "formation_energy_in_a_learned_potential_at_its_own_relaxed_structures_in_eV_per_atom": -3.26, "energy_above_competing_phases_in_a_learned_potential_at_its_own_relaxed_structures_in_meV_per_atom": -41}, "structure": {"origin_choice": 2, "cell": {"a": 8.084}, "sites": [["Mg", "8a", 0.125, 0.125, 0.125], ["Al", "16d", 0.5, 0.5, 0.5], ["O", "32e", 0.2636, 0.2636, 0.2636]], "relaxed_in": "r²SCAN", "starting_structure": "a measured one from the Crystallography Open Database"}, "notes_on_the_results": {"notes": ["Learned potentials relaxed the crystal again, with its symmetry kept, so the structure and all values here come from their relaxations and not from DFT's. They give no moments and no gap. This is PET-MAD's structure.", "Relaxed MgAl₂O₄: space group Fd-3m, 14 atoms in the primitive cell, 9.41 Å³ per atom, 3.59 g/cm³", "{\"group\": \"Fd-3m\", \"origin\": 2, \"cell\": {\"a\": 8.077}, \"sites\": [[\"Mg\", \"8a\", 0.125, 0.125, 0.125], [\"Al\", \"16d\", 0.5, 0.5, 0.5], [\"O\", \"32e\", 0.2636, 0.2636, 0.2636]]}", "Neighbours: Mg has 4 O at 1.94 Å [MgO₄ tetrahedron]. Al has 6 O at 1.92 Å [AlO₆ octahedron, angles 83 to 97°]. O has 3 Al at 1.92 Å and 1 Mg at 1.94 Å. The shortest Al–Al distance is 2.86 Å, Mg–Al 3.35 Å and Mg–Mg 3.50 Å.", "PET-MAD | r²SCAN | Fd-3m | 9.41 | −3.260 | −41 | −7", "PET-OMATPES | r²SCAN | Fd-3m | 9.42 | −3.265 | −42 | −8", "PET-OMat | PBE | Fd-3m | 9.74 | −2.971 | −40 | −7", "MACE-MPA-0 | PBE | Fd-3m | 9.70 | −2.926 | −43 | −6", "Each potential's energies are on its own scale. It relaxed the elements too, and the listed phases that were likeliest to compete: 11 compounds of other formulas and 2 other structures of this formula. In PET-MAD the energy above these competing phases is −41 meV per atom, which is the height above the mixture.", "In PET-MAD, PET-OMat and MACE-MPA-0, the lowest mixture is 84% Mg₃Al₁₄O₂₄ (from the Materials Project, space group Cm) and 16% MgO (from the Materials Project, space group Fm-3m), by atoms. In PET-OMATPES, it is 71% Al₂O₃ (from the Materials Project, space group R-3c) and 29% MgO (from the Materials Project, space group Fm-3m), by atoms. In each potential, the formula's lowest other listed structure is MgAl₂O₄ (from the Materials Project, space group R3m).", "Relaxing the crystal took 3 steps in PET-MAD, 4 steps in PET-OMATPES (from PET-MAD's result), 4 steps in PET-OMat and 4 steps in MACE-MPA-0."]}, "run_times": {"this_calculation": ["The learned potentials MACE-MPA-0, PET-MAD, PET-OMat and PET-OMATPES, relaxation in each, 19 runs: from 15 s (14 atoms) to 82 s (68 atoms) on 4 vCPUs, summing to 14 min."]}}